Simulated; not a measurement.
{"formula": "AgMg2InSe4", "space_group": "Cm", "property": "refractive index and optical absorption", "method": {"name": "r²SCAN+rVV10 by independent particles, moved to HSE06's gap, without excitons, local fields, phonons or spin–orbit coupling", "program": "dft", "known_error": "In our tests on 54 crystals with direct gaps over 1.2 eV, it missed the refractive index measured below the gap by 3% on average, while Abbe numbers were about a quarter too high, and absorption near the edge was often only half the measured."}, "notes": ["The onsets share the error of HSE06's gap. In our tests on 80 compounds of Cu or Ag, HSE06 missed the measured gap by 0.35 eV on average, and was usually too narrow.", "The remaining notes are on the crystal's structure and ground state.", "r²SCAN+rVV10 puts Cu's and Ag's filled d levels too high, so such a compound's gap is typically 0.6 to 1.1 eV too narrow, and can close."], "caution": "Some of these results are doubtful; see the notes after them.", "values": {"refractive_index_at_long_wavelengths": 2.39, "electronic_permittivity": 5.72, "refractive_index_at_589_nm": 2.49, "refractive_index_at_589_nm_by_polarisation": {"along b": 2.35, "nearly perpendicular to the bc plane": 2.47, "at 8° from c": 2.64}, "birefringence_at_long_wavelengths": 0.063, "birefringence_at_589_nm": 0.287, "abbe_number": null, "onset_of_direct_absorption_at_1_per_μm_eV": 1.3, "onset_above_band_gap_eV": 0.14, "onset_of_direct_absorption_at_10_per_μm_eV": 3.39, "direct_absorption_at_589_nm_per_μm": 4.3, "efficiency_of_an_ideal_solar_cell_0.5_μm_thick_by_direct_absorption_percent": 28.0}, "structure": {"cell": {"a": 15.444, "b": 4.238, "c": 7.34, "beta": 117.11}, "sites": [["Ag", "2a", 0, 0, 0], ["Mg", "2a", 0.2277, 0, 0.5757], ["Mg", "2a", 0.7388, 0, 0.0929], ["In", "2a", 0.4761, 0, 0.52], ["Se", "2a", 0.1876, 0, 0.2022], ["Se", "2a", 0.413, 0, 0.7843], ["Se", "2a", 0.6687, 0, 0.6945], ["Se", "2a", 0.9296, 0, 0.2799]], "relaxed_in": "r²SCAN+rVV10", "starting_structure": "a calculated one, made by putting other elements into a structure from the Materials Project or the Crystallography Open Database and relaxing it with the learned potential PET-OMat"}, "ground_state": {"method": "r²SCAN+rVV10", "program": "dft", "energy_above_hull_meV_per_atom": 36, "magnetic_order": "none"}, "notes_on_the_results": {"notes": ["Every transition is moved up by 0.56 eV, which makes the least direct gap 1.16 eV, as in HSE06. That is also its band gap.", "The transition across r²SCAN+rVV10's least direct gap, at Γ, is weak: its Kane energy 2|p|²/m is 0.96 eV, as a mean over polarisations. The first transition at that point whose mean Kane energy is 1 eV or more lies 0.39 eV higher.", "Some polarisation reaches 1 per μm at 1.18 eV, and at 1.66 eV all of them do, a spread of 0.48 eV. The first polarisation lies along b and the last at 31° from c, 90° apart.", "Light of 589 nm lies above the direct gap, so the index there is the real part of a complex one, which we haven't tested and which can change fast with the wavelength. The mean index rises by 0.0034 from 656 to 486 nm, for an Abbe number of 439.7, which doesn't count, since the crystal absorbs at or near those wavelengths.", "Sunlight (AM1.5G) offers 41.9 mA/cm² above the band gap of 1.16 eV, of which a film 500 nm thick on a mirror, with no reflection at its front, absorbs 35.2. With only the radiative loss of a perfect absorber with that gap, a film's efficiency would be 28.0%."]}, "run_times": {"this_property": ["HSE06 single point with band energies (8 atoms, 80 k-points, bands at 3 k-points): 34 s on 16 vCPUs (AMD EPYC).", "r²SCAN+rVV10 single point with independent-particle optics, 2 runs (8 atoms, 160 k-points): 49 s (1 k-point for the optics, 13 empty bands) and 8.9 min (39 empty bands) on 4 vCPUs (AMD EPYC).", "Together these used 48 vCPU-minutes."]}}